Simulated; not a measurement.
{"formula": "YTa3O9", "space_group": "Pnma", "property": "effective masses", "method": {"name": "r²SCAN without spin–orbit coupling or phonons, as the bare bands' conductivity masses, averaged over each edge's carriers at 300 K", "program": "The DFT code and BoltzTraP2 26.3.1", "known_error": "In our tests against HSE06 with spin–orbit coupling, r²SCAN's mean masses were 8% off for the electrons of 12 semiconductors and 13% off for the holes of nine, which were mostly too light."}, "notes": ["A carrier's mass is the harmonic mean over directions.", "The distance to the next band is the least at one k-point, among the states within 0.1 eV of the edge.", "A density-of-states mass gives the effective density of states at 300 K, and can lie under the conductivity mass where a band isn't parabolic.", "Spin–orbit coupling on its heavy atoms can change the masses markedly.", "The remaining notes are on the crystal's structure and ground state.", "In a wide-gap oxide of Ti, V, Nb, Ta, Mo or W, the gap in r²SCAN is typically 0 to 15% below the measured edge of absorption, by our tests."], "caution": "The crystal's structure or ground state is in some doubt; see the notes after the results.", "structure": {"cell": {"a": 6.412, "b": 7.572, "c": 12.471}, "sites": [["Y", "4c", 0.0576, 0.25, 0.4671], ["Ta", "4a", 0, 0, 0], ["Ta", "8d", 0.1999, 0.0025, 0.7125], ["O", "4c", 0.1567, 0.25, 0.6678], ["O", "4c", 0.3009, 0.25, 0.1923], ["O", "4c", 0.4267, 0.25, 0.4719], ["O", "8d", 0.0115, 0.0465, 0.8427], ["O", "8d", 0.1088, 0.0375, 0.3316], ["O", "8d", 0.2043, 0.5311, 0.536]], "relaxed_in": "r²SCAN", "starting_structure": "a calculated one from the Alexandria database"}, "values": {"electron_mass_mₑ": 1.4, "electron_masses_by_direction_mₑ": {"along b": 0.58, "along c": 3.1, "along a": 8.8}, "electron_density_of_states_mass_mₑ": 2.6, "effective_density_of_conduction_states_at_300_K_per_cm3": 1.1e+20, "conduction_bottom_at": "Γ", "distance_to_the_next_conduction_band_eV": 0.0, "hole_mass_mₑ": 2.3, "hole_masses_by_direction_mₑ": {"along c": 2.0, "along a": 2.4, "along b": 2.8}, "hole_density_of_states_mass_mₑ": 2.1, "effective_density_of_valence_states_at_300_K_per_cm3": 7.5e+19, "valence_top_at": "Γ", "distance_to_the_next_valence_band_eV": 0.05}, "ground_state": {"method": "r²SCAN", "program": "dft", "energy_above_hull_meV_per_atom": 13, "magnetic_order": "none"}, "notes_on_the_results": {"notes": ["The remaining notes are on the crystal's structure and ground state.", "Another structure of this formula, one from the Materials Project in space group P2_1/m, lies 12 meV per atom below the crystal."]}, "run_times": {"this_property": ["r²SCAN single point with band energies, 5 runs (52 atoms, 18 k-points): from 20 s (bands at 27 k-points) to 2.5 min (bands at 320 k-points) on 16 vCPUs (AMD EPYC), summing to 7.8 min.", "BoltzTraP2, band interpolation and Boltzmann transport (52 atoms, 10 bands, 387 irreducible k-points): 3 s on 4 vCPUs (Intel Xeon).", "Together these used 2.1 vCPU-hours."]}}